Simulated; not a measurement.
{"formula": "K3Mg2HgF9", "space_group": "P-3m1", "property": "relaxed structure and formation energy", "method": {"name": "r²SCAN", "program": "dft", "known_error": "On oxides and halides in our tests, it missed measured formation enthalpies by 0.07 eV per atom and volumes by 1% on average. Its competing phases and elements may have used any of our builds. Put on one zero, their energies agreed within 0.13 meV per atom in nine of ten, but about one magnetic run in fifty ended in another state."}, "notes": ["A learned potential took the relaxation's first steps, and DFT finished it. No distortion of lower symmetry was looked for, except any that an order of spins or orbitals brings, so the crystal may be unstable against one.", "The values with spin–orbit coupling rest on a further run, with no atom moved. All the others leave it out.", "The hull is built from a list of measured and predicted phases of these elements, in the same method. Most of those were relaxed by a learned potential and then loosely by DFT, which in a few left the potential's cell as it was.", "A label such as K1 counts that element's sites, in the structure's order.", "The formation energy is relative to bcc K, hcp Mg, solid Hg and F₂ molecules.", "Our list of phases has no other structure of this formula, so none was compared.", "The gap of a halide in r²SCAN is typically 25 to 35% too narrow, by our tests.", "With spin–orbit coupling a gap in r²SCAN is usually too narrow, so it needn't be nearer the real one than the gap without."], "structure": {"cell": {"a": 5.825, "c": 7.298}, "sites": [["K", "1a", 0, 0, 0], ["K", "2d", "1/3", "2/3", 0.3284], ["Mg", "2d", "1/3", "2/3", 0.8518], ["Hg", "1b", 0, 0, 0.5], ["F", "3e", 0.5, 0, 0], ["F", "6i", 0.1767, 0.8233, 0.6906]], "relaxed_in": "r²SCAN", "before_relaxation": {"source": "a calculated one from the Alexandria database", "space_group": "P-3m1", "cell": {"a": 5.932, "c": 7.419}, "sites": [["K", "1a", 0, 0, 0], ["K", "2d", "1/3", "2/3", 0.3286], ["Mg", "2d", "1/3", "2/3", 0.8516], ["Hg", "1b", 0, 0, 0.5], ["F", "3e", 0.5, 0, 0], ["F", "6i", 0.177, 0.823, 0.6901]]}}, "values": {"formation_energy_eV_per_atom": -3.086, "energy_above_hull_meV_per_atom": 24, "cohesive_energy_eV_per_atom": 4.04, "band_gap_eV": 4.17, "gap_is_direct": false, "least_direct_gap_eV": 4.23, "density_g_per_cm3": 4.16, "volume_Å3_per_atom": 14.3, "magnetic_order": "none", "formation_energy_with_spin_orbit_eV_per_atom": -3.082, "band_gap_with_spin_orbit_eV": 4.04, "least_direct_gap_with_spin_orbit_eV": 4.1, "dimensions_of_bonding": 3, "is_polar": false, "nearest_neighbours_Å": {"Mg–F": 1.97, "Hg–F": 2.26, "K–F": 2.88}, "neighbours": {"K1": "12 F (6 at 2.88 and 6 at 2.91 Å) [KF₁₂ cuboctahedron]", "K2": "12 F (6 at 2.92, 3 at 2.93 and 3 at 3.08 Å) [KF₁₂ cuboctahedron]", "Mg": "6 F (3 at 1.97 and 3 at 2.00 Å) [MgF₆ octahedron]", "Hg": "6 F at 2.26 Å [HgF₆ octahedron, angles 86 to 94°]", "F1": "2 Mg at 2.00 Å (180° apart) and 4 K (2 at 2.91 and 2 at 2.93 Å)", "F2": "1 Mg at 1.97 Å, 1 Hg at 2.26 Å and 4 K (1 at 2.88, 2 at 2.92 and 1 at 3.08 Å)"}, "shortest_distances_of_other_pairs_Å": {"K–Mg": 3.48, "K–Hg": 3.59, "Mg–Mg": 4.0}, "lowest_mixture_of_other_formulas": [{"formula": "KMgF3", "space_group": "Pm-3m", "share_of_atoms": 0.667, "formation_energy_eV_per_atom": -3.577, "structure_is_from": "the Materials Project"}, {"formula": "KHgF3", "space_group": "Pmma", "share_of_atoms": 0.333, "formation_energy_eV_per_atom": -2.177, "structure_is_from": "Alexandria"}], "energy_above_that_mixture_meV_per_atom": 24}, "notes_on_the_results": {"notes": ["Through its 6 F, Mg shares corners with 3 Mg (Mg–F–Mg 180°) and 3 Hg. Through its 6 F, Hg shares corners with 6 Mg. That count leaves out K.", "No moments survive from a start with parallel spins.", "The band gap is indirect, from A to Γ. The least direct gap lies at Γ."]}, "run_times": {"relaxation_and_ground_state": ["The learned potential PET-MAD, first guess at the structure, which DFT may not use (15 atoms): 8 s on 4 vCPUs (AMD EPYC).", "r²SCAN single point, 3 runs (15 atoms): from 5 s (36 k-points) to 16 s (4×4×4 k-mesh, spin-polarised) on 4 vCPUs (Intel Xeon), summing to 33 s.", "r²SCAN relaxation (15 atoms, 4×4×4 k-mesh, 5 steps): 17 s on 4 vCPUs (Intel Xeon).", "r²SCAN single point with band energies, 2 runs (15 atoms, 4×4×4 k-mesh): 8 s (bands at 7 k-points) and 11 s (bands at 39 k-points) on 4 vCPUs (Intel Xeon).", "r²SCAN+SOC single point with band energies, 2 runs (15 atoms, 36 k-points): 5 s (bands at 8 k-points) and 9 s (with a search for the band edges over many further k-points) on 16 vCPUs (Intel Xeon).", "Together these used 8.9 vCPU-minutes."]}}